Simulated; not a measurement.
{"material": "CaAg on 3C-SiC(110)", "family": "contacts to silicon carbide", "design": {"semiconductor": "3C-SiC", "face": "(110)", "contact": "CaAg"}, "name": "CaAg on 3C-SiC(110)", "semiconductor": "3C-SiC", "semiconductor_face": "(110)", "contact": "CaAg", "contact_structure": "relaxed from COD 1509163", "contact_space_group": "Cmcm", "spin": "none, so any magnetic order is left out", "terminating_element": null, "segregated_element": null, "method": "Periodic cells of alternating semiconductor and contact, each with two interfaces and its own orientation of the contact, which takes the strain. The learned potential PET-MAD chose each cell's endings and arrangement. Our DFT code then relaxed all but the semiconductor's middle in r²SCAN (PAW, 480 eV). A barrier joins r²SCAN's Fermi level to the bulk's HSE06 band edges through the electrostatic potential in that middle, with spin–orbit coupling in the valence edge. It and the interface energy are means of the cell's two interfaces. The interface energy is against the bulk semiconductor and the strained contact, whose strain energy is the learned potential's, at the chemical potentials given, which are in the middle of any range that is left free, and against the pure element for any added atoms. That with no reservoir has each cell at the potentials that favour it least, of those that the two crystals allow. A relaxation has settled once its forces are under 0.12 eV/Å and the next step promises under 0.03 eV, or once they are under 0.35 eV/Å and two steps have gained under 0.03 eV.", "check_against_measurements": {"summary": "This method failed its comparison with measurements on such contacts. Against 8 published barriers of cleanly laid or reacted contacts on bare 6H-SiC, it was 0.39 eV off (root mean square), and 0.18 eV too high on average. Seven more, on oxygen-covered 3C-SiC, were 0.71 eV too low. Over all 15, the difference between two contacts was 0.51 eV off, which is worse than the 0.41 eV of predicting none, and had the right sign in only 12 of 23 pairs that differ by 0.2 eV or more. Most compounds, and interface energies, are unchecked. The calculated gaps are 0.11 to 0.14 eV under the measured ones in Hara's thesis (Kyoto University). So these values are this method's, and aren't known to be a real contact's.", "properties": {}}, "notes": ["with one cell, the barrier is that of the arrangement found, and another search could give a different one", "every interface is clean and at 0 K; the search lets the outer 3 to 4 Å of each crystal mix, which for a reactive metal can take up most or all of the contact, as that may be only 11 Å thick", "the search is short and can miss the lowest arrangement, and the barriers have no image lowering or band bending", "the k-mesh is shifted to leave out the zone's centre, so states at a band's very edge aren't sampled; a negative barrier means that the Fermi level lies in the band, and its size is rough", "VASP supplied the band edges' small steps from the k-mesh to the true extrema, and the spin–orbit shift"], "electron_barrier_eV": 0.96, "hole_barrier_eV": 1.26, "hse06_band_gap_eV": 2.22, "interface_energy_J_per_m2": 1.61, "interface_energy_with_no_reservoir_J_per_m2": 1.9, "values_are": "means over the cells", "cells_without_a_result": 0, "barrier_standard_error_eV": 0.27, "barrier_standard_error_is": "from the 0.27 eV by which such a contact's cells usually scatter", "chemical_potentials_against_the_elements_eV": {"Si": -0.36, "C": -0.36, "Ca": -0.31, "Ag": -0.31}, "cells": [{"contact_face": "(110)", "contact_strains_percent": [2.4, -5.7], "area_angstrom2": 53.6, "formula": "C56Ag12Ca16Si58", "electron_barrier_eV": 0.96, "hole_barrier_eV": 1.26, "interface_energy_J_per_m2": 1.61, "k_mesh": [4, 4, 1], "largest_force_eV_per_angstrom": 0.057, "relaxation_settled": true, "thickest_mixed_layer_angstrom": 0.0, "contact_atoms": 28, "contact_atoms_over_3.6_angstrom_from_the_semiconductors": 18, "structure_from_the_learned_potential": {"lattice_angstrom": [[6.157, 4.354, 0.0], [-6.157, 4.354, 0.0], [-3.403, -0.007, 36.669]], "species": ["Ag", "Ag", "Ag", "Ag", "Ca", "Ca", "Ca", "Ca", "Si", "Si", "Si", "C", "C", "C", "C", "Si", "Si", "Si", "Si", "Si", "C", "C", "C", "C", "Si", "Si", "C", "Si", "C", "Si", "C", "Si", "C", "Si", "C", "Si", "C", "Si", "C", "Si", "C", "Si", "C", "Si", "C", "Si", "C", "Si", "C", "Si", "C", "Si", "C", "Si", "C", "Si", "C", "Si", "C", "Si", "C", "Si", "C", "Si", "C", "Si", "C", "Si", "C", "Si", "C", "Si", "C", "Si", "C", "Si", "C", "Si", "C", "Si", "C", "Si", "C", "Si", "C", "Si", "C", "Si", "C", "Si", "C", "C", "Si", "Si", "C", "C", "Si", "C", "Si", "Si", "C", "C", "C", "Si", "Si", "Si", "C", "C", "C", "C", "Si", "Si", "Si", "Si", "Si", "C", "C", "C", "C", "Si", "Si", "Si", "Ca", "Ca", "Ca", "Ca", "Ag", "Ag", "Ag", "Ag", "Ca", "Ca", "Ca", "Ca", "Ag", "Ag", "Ag", "Ag", "Ca", "Ca", "Ca", "Ca"], "cartesian_positions_angstrom": [[1.663, 4.734, -13.188], [-4.366, 4.768, -13.045], [0.024, 2.545, -12.647], [0.04, 6.959, -12.612], [-3.076, 2.373, -11.288], [3.085, 2.836, -11.14], [-0.065, 4.749, -10.407], [0.029, 0.403, -10.381], [-3.103, 4.814, -9.696], [-1.519, 2.243, -8.491], [1.513, 6.592, -8.49], [-3.084, 3.344, -8.484], [0.056, 3.202, -8.494], [-0.056, 7.557, -8.481], [3.079, 3.332, -8.477], [1.633, 2.245, -8.349], [-1.632, 6.603, -8.345], [0.027, 4.334, -6.981], [3.079, 4.393, -6.98], [6.13, 4.337, -6.976], [-1.547, 1.111, -6.958], [1.546, 5.461, -6.956], [-1.537, 5.406, -6.899], [-4.622, 5.41, -6.895], [-3.081, 4.353, -6.872], [1.528, 6.529, -5.399], [0.005, 3.274, -5.397], [-1.539, 6.538, -5.379], [-3.08, 3.246, -5.375], [-1.529, 2.177, -5.398], [3.079, 3.278, -5.404], [1.539, 2.186, -5.378], [-0.006, 7.627, -5.395], [-3.079, 4.354, -3.848], [1.539, 5.442, -3.848], [0.0, 0.0, -3.848], [-1.539, 5.442, -3.848], [0.0, 4.354, -3.848], [-1.539, 1.088, -3.848], [3.079, 4.354, -3.848], [1.539, 1.088, -3.848], [-1.539, 6.531, -2.309], [-3.079, 3.265, -2.309], [1.539, 2.177, -2.309], [0.0, 7.619, -2.309], [1.539, 6.531, -2.309], [0.0, 3.265, -2.309], [-1.539, 2.177, -2.309], [3.079, 3.265, -2.309], [-6.157, 4.354, -0.77], [-1.539, 5.442, -0.77], [3.079, 4.354, -0.77], [1.539, 1.088, -0.77], [-3.079, 4.354, -0.77], [1.539, 5.442, -0.77], [0.0, 4.354, -0.77], [-1.539, 1.088, -0.77], [1.539, 2.177, 0.77], [0.0, 7.619, 0.77], [-1.539, 2.177, 0.77], [3.079, 3.265, 0.77], [-1.539, 6.531, 0.77], [-3.079, 3.265, 0.77], [1.539, 6.531, 0.77], [0.0, 3.265, 0.77], [3.079, 4.354, 2.309], [1.539, 1.088, 2.309], [0.0, 4.354, 2.309], [-1.539, 1.088, 2.309], [-6.157, 4.354, 2.309], [-1.539, 5.442, 2.309], [-3.079, 4.354, 2.309], [1.539, 5.442, 2.309], [-1.539, 2.177, 3.848], [3.079, 3.265, 3.848], [1.539, 6.531, 3.848], [0.0, 3.265, 3.848], [1.539, 2.177, 3.848], [0.0, 7.619, 3.848], [-1.539, 6.531, 3.848], [-3.079, 3.265, 3.848], [0.001, 4.352, 5.393], [-1.539, 1.092, 5.392], [-3.08, 4.352, 5.393], [1.539, 5.443, 5.39], [3.08, 4.356, 5.388], [-4.618, 5.443, 5.39], [-0.001, 0.002, 5.388], [-1.539, 5.439, 5.385], [-1.539, 6.527, 6.923], [-0.002, 7.618, 6.922], [3.081, 3.264, 6.923], [1.538, 6.53, 6.937], [1.54, 2.176, 6.938], [-3.082, 3.265, 6.935], [0.004, 3.265, 6.936], [-1.539, 2.178, 6.944], [-1.539, 5.422, 8.454], [-0.001, 0.004, 8.46], [3.079, 4.357, 8.46], [1.545, 5.447, 8.479], [1.532, 1.094, 8.481], [-1.54, 1.098, 8.49], [-3.089, 4.352, 8.483], [0.01, 4.351, 8.485], [-1.539, 6.527, 9.954], [0.003, 7.582, 9.977], [3.075, 3.226, 9.98], [-3.071, 3.285, 10.039], [-0.008, 3.283, 10.042], [1.565, 6.511, 10.06], [1.511, 2.156, 10.065], [-1.54, 2.213, 10.067], [3.168, 4.421, 11.428], [-0.096, 0.062, 11.434], [-1.541, 1.148, 11.561], [-1.539, 5.515, 11.564], [1.593, 5.377, 11.564], [-4.677, 5.373, 11.572], [-3.101, 4.415, 11.572], [0.024, 4.409, 11.577], [-1.529, 6.988, 12.774], [1.502, 6.92, 13.466], [1.593, 2.562, 13.488], [4.601, 4.994, 14.242], [-1.54, 4.541, 14.363], [1.506, 4.774, 15.713], [-4.654, 4.711, 15.715], [-0.256, 6.926, 16.129], [-0.128, 2.557, 16.273], [-3.167, 2.558, 17.34], [2.98, 2.568, 17.304], [-0.131, 0.344, 18.447], [-0.146, 4.78, 18.466], [2.96, 4.731, 19.55], [-3.175, 4.749, 19.587], [1.297, 2.558, 20.146], [1.33, 6.923, 20.216], [-1.734, 2.526, 21.279], [-1.731, 6.955, 21.305], [-4.847, 4.769, 22.439], [1.3, 4.712, 22.415]]}, "structure_relaxed_in_r2scan": {"lattice_angstrom": [[6.157, 4.354, 0.0], [-6.157, 4.354, 0.0], [-3.388, -0.082, 36.434]], "species": ["Ag", "Ag", "Ag", "Ag", "Ca", "Ca", "Ca", "Ca", "Si", "Si", "Si", "C", "C", "C", "C", "Si", "Si", "Si", "Si", "Si", "C", "C", "C", "C", "Si", "Si", "C", "Si", "C", "Si", "C", "Si", "C", "Si", "C", "Si", "C", "Si", "C", "Si", "C", "Si", "C", "Si", "C", "Si", "C", "Si", "C", "Si", "C", "Si", "C", "Si", "C", "Si", "C", "Si", "C", "Si", "C", "Si", "C", "Si", "C", "Si", "C", "Si", "C", "Si", "C", "Si", "C", "Si", "C", "Si", "C", "Si", "C", "Si", "C", "Si", "C", "Si", "C", "Si", "C", "Si", "C", "Si", "C", "C", "Si", "Si", "C", "C", "Si", "C", "Si", "Si", "C", "C", "C", "Si", "Si", "Si", "C", "C", "C", "C", "Si", "Si", "Si", "Si", "Si", "C", "C", "C", "C", "Si", "Si", "Si", "Ca", "Ca", "Ca", "Ca", "Ag", "Ag", "Ag", "Ag", "Ca", "Ca", "Ca", "Ca", "Ag", "Ag", "Ag", "Ag", "Ca", "Ca", "Ca", "Ca"], "cartesian_positions_angstrom": [[1.66, 4.79, -13.107], [-4.35, 4.853, -12.921], [0.018, 2.629, -12.622], [0.09, 7.045, -12.531], [-3.069, 2.367, -11.145], [3.108, 2.992, -10.935], [-0.094, 4.827, -10.352], [0.074, 0.503, -10.305], [-3.08, 4.851, -9.709], [-1.524, 2.231, -8.493], [1.515, 6.576, -8.508], [-3.084, 3.348, -8.53], [0.054, 3.192, -8.508], [-0.056, 7.55, -8.498], [3.081, 3.345, -8.443], [1.632, 2.26, -8.336], [-1.626, 6.615, -8.33], [0.028, 4.326, -6.976], [3.077, 4.397, -6.955], [6.128, 4.327, -6.972], [-1.546, 1.111, -6.946], [1.543, 5.463, -6.949], [-1.536, 5.398, -6.903], [-4.622, 5.402, -6.902], [-3.081, 4.341, -6.894], [1.528, 6.53, -5.396], [0.007, 3.27, -5.396], [-1.538, 6.531, -5.379], [-3.08, 3.248, -5.382], [-1.529, 2.178, -5.394], [3.079, 3.272, -5.398], [1.538, 2.178, -5.378], [-0.008, 7.624, -5.394], [-3.079, 4.354, -3.848], [1.539, 5.442, -3.848], [0.0, 0.0, -3.848], [-1.539, 5.442, -3.848], [0.0, 4.354, -3.848], [-1.539, 1.088, -3.848], [3.079, 4.354, -3.848], [1.539, 1.088, -3.848], [-1.539, 6.531, -2.309], [-3.079, 3.265, -2.309], [1.539, 2.177, -2.309], [0.0, 7.619, -2.309], [1.539, 6.531, -2.309], [0.0, 3.265, -2.309], [-1.539, 2.177, -2.309], [3.079, 3.265, -2.309], [-6.157, 4.354, -0.77], [-1.539, 5.442, -0.77], [3.079, 4.354, -0.77], [1.539, 1.088, -0.77], [-3.079, 4.354, -0.77], [1.539, 5.442, -0.77], [0.0, 4.354, -0.77], [-1.539, 1.088, -0.77], [1.539, 2.177, 0.77], [0.0, 7.619, 0.77], [-1.539, 2.177, 0.77], [3.079, 3.265, 0.77], [-1.539, 6.531, 0.77], [-3.079, 3.265, 0.77], [1.539, 6.531, 0.77], [0.0, 3.265, 0.77], [3.079, 4.354, 2.309], [1.539, 1.088, 2.309], [0.0, 4.354, 2.309], [-1.539, 1.088, 2.309], [-6.157, 4.354, 2.309], [-1.539, 5.442, 2.309], [-3.079, 4.354, 2.309], [1.539, 5.442, 2.309], [-1.539, 2.177, 3.848], [3.079, 3.265, 3.848], [1.539, 6.531, 3.848], [0.0, 3.265, 3.848], [1.539, 2.177, 3.848], [0.0, 7.619, 3.848], [-1.539, 6.531, 3.848], [-3.079, 3.265, 3.848], [-0.0, 4.35, 5.394], [-1.54, 1.089, 5.392], [-3.08, 4.351, 5.393], [1.539, 5.44, 5.391], [3.078, 4.353, 5.389], [-4.619, 5.44, 5.392], [-0.001, -0.001, 5.389], [-1.54, 5.438, 5.389], [-1.54, 6.524, 6.928], [-0.003, 7.613, 6.926], [3.079, 3.259, 6.926], [1.539, 6.526, 6.936], [1.537, 2.173, 6.938], [-3.082, 3.262, 6.936], [0.001, 3.262, 6.937], [-1.541, 2.172, 6.942], [-1.54, 5.421, 8.467], [-0.001, -0.006, 8.463], [3.076, 4.347, 8.462], [1.545, 5.442, 8.481], [1.53, 1.089, 8.484], [-1.542, 1.089, 8.489], [-3.091, 4.351, 8.48], [0.01, 4.349, 8.483], [-1.539, 6.514, 9.979], [0.002, 7.576, 9.992], [3.073, 3.218, 9.992], [-3.074, 3.283, 10.033], [-0.008, 3.28, 10.036], [1.566, 6.499, 10.058], [1.508, 2.145, 10.065], [-1.541, 2.214, 10.049], [3.162, 4.433, 11.424], [-0.095, 0.076, 11.433], [-1.545, 1.164, 11.544], [-1.537, 5.517, 11.616], [1.591, 5.368, 11.581], [-4.675, 5.367, 11.598], [-3.1, 4.403, 11.58], [0.023, 4.391, 11.595], [-1.538, 7.014, 12.801], [1.468, 6.994, 13.403], [1.627, 2.64, 13.453], [4.577, 5.135, 14.058], [-1.547, 4.507, 14.227], [1.472, 4.826, 15.685], [-4.666, 4.758, 15.682], [-0.283, 6.956, 16.027], [-0.122, 2.59, 16.23], [-3.168, 2.588, 17.28], [3.0, 2.603, 17.213], [-0.097, 0.372, 18.4], [-0.125, 4.827, 18.44], [2.949, 4.755, 19.451], [-3.199, 4.78, 19.5], [1.328, 2.585, 20.036], [1.368, 6.954, 20.18], [-1.745, 2.538, 21.122], [-1.732, 6.987, 21.166], [-4.863, 4.814, 22.354], [1.313, 4.698, 22.291]]}}], "notes_on_the_results": {"notes": ["the search could add or remove atoms at the chemical potentials given, as if from a reservoir, and the interface energy includes what that gained; had the two crystals been their only source, with pure elements left over, the same cells would give 1.90 J/m², or less if those elements reacted in turn"]}, "run_times": ["structure search with the learned potential PET-MAD (142 atoms): 750 s on 16 vCPUs (AMD EPYC).", "r²SCAN relaxation in our DFT code (142 atoms): 176 s on 16 vCPUs (Intel Xeon).", "r²SCAN single point in our DFT code (142 atoms): 328 s on 16 vCPUs (Intel Xeon)."]}